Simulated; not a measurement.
{"formula": "Pr10C4Br15", "space_group": "P-1", "property": "orbital make-up of the electronic states", "method": {"name": "r²SCAN+rVV10, with Löwdin's projections of the states", "program": "our DFT code", "known_error": "In our tests on 61 crystals, our DFT code and VASP agreed within 0.05 eV on a centre and 1 point on a share nine times in ten, but another choice of orbitals often changes a share by 10 to 60% of itself, and typically moves a centre by 0.1 eV, or by 0.3 for an early metal's d and 0.7 for a metal's p."}, "notes": ["Our DFT code projects the states on free atoms' orbitals, made orthogonal by Löwdin's method, and our own script averages over energy, so counts and shares are approximate.", "A shell's centre is the mean energy of the middle 80% of its filled states, over all its element's atoms, and its marks are the means around their 10% and 90% points. Its count includes its share of the bonds, so a formally empty shell has one too.", "Energies are from the Fermi level, and states are counted down to −17 eV. A shell may have gaps between its marks, so its centre is a mean and needn't be a level. Weight in a distant band can pull a mark far out, and the centre too.", "Densities of states are of both spins, and are converged to about 5%, except beside narrow peaks and in dips. Those at the Fermi level are averaged over about 0.1 eV, so beside a steep edge they take in its tail.", "The rest of the states lies in shells that aren't named, such as most elements' outer s, or in no orbital, as between the atoms. Most metals' empty p shells aren't projected on, so their neighbours' counts and shares take in part of that weight.", "The d shell of Pr is wide enough to take in part of the neighbours' states, so its weight in the filled states and at the Fermi level can be too high.", "These states are calculated without spin–orbit coupling, which would split Br 4p.", "The remaining notes are on the crystal's structure and ground state.", "Pr is calculated as trivalent, with its 4f electrons held in the core, so their moment and levels are left out. Its PAW file is pslibrary's, regenerated with an added f projector that was set by agreement with VASP."], "values": {"filled_shells": {"Pr 5d": {"electrons_per_atom": 1.9, "centre_eV": -3.8, "lower_mark_eV": -7.4, "upper_mark_eV": -0.7}, "C 2p": {"electrons_per_atom": 3.1, "centre_eV": -4.36, "lower_mark_eV": null, "upper_mark_eV": -1.5}, "Br 4p": {"electrons_per_atom": 5.3, "centre_eV": -5.16, "lower_mark_eV": -6.2, "upper_mark_eV": -4.3}}, "states_at_the_fermi_level_per_eV_per_atom": 0.12, "mean_states_per_eV_per_atom_in_ranges_from_the_fermi_level": {"−1.5 to 0 eV": 0.16, "−0.3 to 0 eV": 0.11, "0 to 0.3 eV": 0.13, "0 to 1.5 eV": 0.38}, "shares_at_the_fermi_level_percent": {"Pr 5d": 82, "Br 4p": 11, "C 2p": 1, "the rest": 6}, "states_at_the_fermi_level_per_eV_per_atom_of_its_element": {"Pr 5d": 0.28, "C 2p": 0.006, "Br 4p": 0.025}}, "structure": {"cell": {"a": 9.145, "b": 10.116, "c": 11.035, "alpha": 70.28, "beta": 66.16, "gamma": 70.89}, "sites": [["Pr", "2i", 0.1637, 0.7457, 0.1695], ["Pr", "2i", 0.2502, 0.9614, 0.3581], ["Pr", "2i", 0.3279, 0.0713, 0.9533], ["Pr", "2i", 0.4193, 0.3232, 0.1151], ["Pr", "2i", 0.4739, 0.3989, 0.7326], ["C", "2i", 0.3788, 0.8592, 0.1715], ["C", "2i", 0.4558, 0.7952, 0.0608], ["Br", "1a", 0, 0, 0], ["Br", "2i", 0.0525, 0.1332, 0.5857], ["Br", "2i", 0.1071, 0.2324, 0.1842], ["Br", "2i", 0.1635, 0.3373, 0.7757], ["Br", "2i", 0.236, 0.4701, 0.3635], ["Br", "2i", 0.2614, 0.5942, 0.9367], ["Br", "2i", 0.3649, 0.6875, 0.5366], ["Br", "2i", 0.4455, 0.9435, 0.6996]], "relaxed_in": "r²SCAN+rVV10", "starting_structure": "a calculated one from the Materials Project"}, "ground_state": {"method": "r²SCAN+rVV10", "program": "our DFT code", "energy_above_hull_meV_per_atom": 0, "magnetic_order_without_4f_moments": "none"}, "notes_on_the_results": {"notes": ["Part of C 2p lies far down, among the s bands, which pull its lower mark down to −9.1 eV, so that isn't given as a value.", "Within 1.5 eV of the Fermi level the density of states, per eV and atom and averaged over about 0.1 eV, is highest (0.68) at the upper end of that range. Within 1.5 eV of the Fermi level it is lowest (0.014) at −0.40 eV."]}, "run_times": {"this_property": ["Our DFT code, r²SCAN+rVV10 single point with density of states (29 atoms, 80 k-points, 392-point k-mesh for the density of states): 6.7 min on 16 vCPUs (AMD EPYC)."]}}